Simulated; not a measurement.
{"formula": "CaLa2Ni6Pt3", "space_group": "R-3m", "property": "magnetocrystalline anisotropy and orbital moments", "method": {"name": "r²SCAN with spin–orbit coupling, in the projected form, by second variation, summed by tetrahedra, without the spins' canting", "program": "dft", "known_error": "On 20 ferromagnetic metals in our tests, given their measured structures and orders, it had the measured easy direction for 16 and the anisotropy constant within a factor of two for 10, but another order can reverse its sign. r²SCAN has no unique form for spins that can tilt. On 60 random magnets with small cells, in the DFT code but with smearing, older PAW data and coarser k-meshes, the spin–orbit part in its multicollinear form, which we trust less, differed from the projected form's by a median of 21%, and had the other sign for 6."}, "notes": ["With so heavy an element, second variation can be a third off a self-consistent result.", "The anisotropy is for 0 K, and includes the dipolar energy. We haven't tested the orbital moments against measurements.", "An element's sites are numbered as they come in the structure."], "caution": "The crystal's structure or ground state is in some doubt; see the notes after the results.", "values": {"anisotropy_constant_MJ_per_m3": 1.61, "anisotropy_energy_meV_per_magnetic_atom": 0.33, "easy_axis": "c", "direction_is_clear_of_the_k_point_error": true, "spin_magnetisation_T": 0.11, "orbital_moments_μB": {"spins along c": {"Ca": -0.002, "La": -0.006, "Ni": 0.023, "Pt1": 0.007, "Pt2": 0.024}, "spins along a": {"Ca": 0.0, "La": -0.008, "Ni": 0.014, "Pt1": 0.01, "Pt2": 0.049}}}, "structure": {"cell": {"a": 5.116, "c": 25.773}, "sites": [["Ca", "3a", 0, 0, 0], ["La", "6c", 0, 0, 0.1345], ["Ni", "18h", 0.1655, 0.8345, 0.2523], ["Pt", "3b", 0, 0, 0.5], ["Pt", "6c", 0, 0, 0.3321]], "relaxed_in": "r²SCAN", "starting_structure": "a calculated one from the Open Quantum Materials Database"}, "ground_state": {"method": "r²SCAN", "program": "dft", "energy_above_hull_meV_per_atom": 120, "magnetic_order": "ferromagnetic", "kind_of_order_is_decided_in_this_method": false}, "notes_on_the_results": {"notes": ["Spin–orbit coupling is added to the collinear state by second variation. In r²SCAN the spin moments within atomic spheres are La −0.06, Ni 0.35, Pt2 0.14 μB.", "The easy axis is c. Spins at right angles to it, along a, cost 0.326 meV per magnetic atom more, so K = 1.61 MJ/m³, to within about 0.07 from the k-points and how they are summed.", "In meV per magnetic atom, the energy along a less that along c is made of +0.339 from spin–orbit coupling in second variation with smearing, −0.013 from removing the smearing and +0.000 from the dipolar fields between the atoms (without a sample's shape). Half the change in each element's spin–orbit energy is Ca +0.000, La −0.001, Ni +0.000, Pt +0.321. That splits what two elements cause together equally between them, and would add up to the first part if second order were exact.", "Orbital moments are means over a site's atoms, projected on orthogonalised (Löwdin) atomic orbitals, in second variation, and positive where parallel to the atom's spin.", "The anisotropy field 2|K|/M would be 36.2 T and the hardness 12.73, but no field, magnetic hardness or energy product is given as a value where μ₀M is under 0.2 T.", "The dipolar part is summed over the spin density of the run without spin–orbit coupling. It leaves out each atom's field on itself, taking an atom to be all the points that lie nearest to it.", "In its projected form, r²SCAN sees the spin density only along the direction that is being tested, so a tilt of the spins away from that direction has no exchange field. Symmetry lets the spins cant when they lie along some of these directions. The projected form leaves out the energy of that canting, which can exceed the whole anisotropy, and reverse its sign.", "The finest k-mesh has 2,048 points. The directions' energies are summed on it by tetrahedra, which have no smearing but converge more slowly with the k-mesh. The density, the spin and orbital moments and the elements' shares have a Gaussian smearing of 0.1 eV. The PAW data and the cutoff, of 627 eV, are the defaults of the DFT code.", "The remaining notes are on the crystal's structure and ground state.", "The magnetic order is undecided, since the lowest states are too close to rank with confidence. DFT often gives a metal weak moments that the real one lacks, so this one's may not be real."]}, "run_times": {"this_property": ["r²SCAN single point (12 atoms, 256 k-points, spin-polarised): 1.9 min on 4 vCPUs (Intel Xeon).", "NumPy and SciPy, dipolar sum over the spin density: 14 s on 4 vCPUs (Intel Xeon).", "r²SCAN single point with force-theorem magnetic anisotropy, continued from the converged state (12 atoms, 256 k-points, 2,048-point k-mesh for the non-self-consistent bands, spin-polarised): 19 min on 4 vCPUs (Intel Xeon).", "Together these used 83 vCPU-minutes."]}}